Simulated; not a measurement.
{"material": "amorphous SiO₂/largely crystalline HfO₂ with an oxide layer of 50% Ac and 50% Ce, at 3.6×10¹⁴ cations/cm²", "family": "thinner and thicker dipole layers between amorphous silica and largely crystalline hafnia", "design": {"dopant": "Ce", "codopant": "Ac", "share": 50, "cations": 4}, "added_cations_1e14_per_cm2": {"Ac": 1.81, "Ce": 1.81}, "method": "Learned potentials made this structure. NEP89 quenched the two films, and PET-MAD relaxed them, and then, with every mass set to 25 u, melted the middle of the stack at 5000 K, held it at 3200 K for 4.5 ps, cooled it to 1400 K in 9 ps and then to 100 K, and relaxed it. r²SCAN at 500 eV (PAW, Γ point, dipole correction) then relaxed it for up to 12 steps, towards 0.12 eV/Å. Atoms tagged 0 stayed where the potentials put them, and those tagged 2 moved as one body. The undoped stacks' and crystalline oxides' values were calculated beforehand in the DFT code, with the same PAW files. A threshold shift is the vacuum step of a blank, which is the same stack with a layer of HfO₂, less this stack's. The blank's layer has as many cations as this one. What HSE06 adds to the blank is taken from a blank with eight. No cell was tested for whether bonds still join the silica to the hafnia.", "check_against_measurements": "At this dose the method failed its check. With La, Al and Y, mean shifts from the blank were 0.165 V off, where predicting no shift gives 0.166, though the three came out in the measured order. From the stack with no layer, which wasn't the check's zero, they were 0.05 V off. The measured values were interpolated or scaled from other doses, and the other elements and quantities are unchecked at this one. No measured shift was compared for Ac. No measured shift was compared for Ce.", "limits": "There is no silicon channel, gate metal or fixed charge, and the layer was put at the interface by hand. The potentials have no explicit long-range electrostatics. PET-MAD's energies favour large dipoles more than r²SCAN's do, so it probably exaggerates differences between layers. The slab's free faces can set its gap. The melt's height is fixed by an assumed volume for each oxide, which the added thickness mostly repeats.", "note": "This is one small glass. Its step scatters from glass to glass by 0.6 to 1.2 V, depending on the layer, so only the mean of many is a prediction. A state's shares are as the DFT code divides it among the atoms, and another division would give other shares.", "zero_of_the_shifts": "The blank only adds HfO₂ to HfO₂, which should shift nothing, yet its vacuum step lies 0.21 ± 0.05 V from that of the stack with no layer, for an unknown cause. So the zero of these shifts is unsure by about that much, and those from the blank were mostly more negative than the measured ones.", "threshold_shift_of_all_cells_V": {"mean": -0.385, "standard_error": 0.079, "cells": 124, "mean_from_the_stack_with_no_layer": -0.179}, "r2SCAN": {"vacuum_step_hafnia_less_silica_eV": -1.141, "slab_gap_eV": 1.541, "highest_filled_state_shares": {"Si": 0.04, "O": 0.94, "Hf": 0.0, "Ac": 0.02, "Ce": 0.01}, "lowest_empty_state_shares": {"Si": 0.0, "O": 0.03, "Hf": 0.0, "Ac": 0.0, "Ce": 0.97}, "threshold_shift_V": -0.193, "largest_force_left_eV_per_angstrom": 0.086, "dopants": {"Ac": {"effective_coordination_number": 5.76, "oxygen_bond_angstrom": 2.54, "share_of_its_oxygens_on_Si": 0.42, "share_of_its_oxygens_on_Hf": 0.58}, "Ce": {"effective_coordination_number": 2.96, "oxygen_bond_angstrom": 2.093, "share_of_its_oxygens_on_Si": 0.43, "share_of_its_oxygens_on_Hf": 0.43}}, "Si_O_Si_bridges": 42, "oxygens_on_one_Si": 12, "O_O_bonds": 0}, "structure_from_the_learned_potentials": {"cell_angstrom": [10.5, 10.5, 29.0], "elements": "Si O O Si Si O O O O Si O O O Si O Si O Si O O O O Si O Si Si Si Si O O Si O O O Si Si Si Si O O O O Si O O O Si O O O O O O O O Si O O O O O O O O O Si O Si O Si O Si O O O Hf O O Hf O Hf Hf Hf O O Hf Hf O Hf O O O Hf O Hf O O O O O Hf Hf O O Hf O Hf O O O O O O Hf Hf O O Hf O O O O O Hf O Hf O O O Hf O Hf O O O Hf Hf O O Hf O O O O O Ac O O O Ac Ce O O O Ce", "tags": "01111010111010101101110001110011001101001000010100111111110111100010000121221121212121122221121111212221221111211112212212112222221221121211212111111111111", "positions_angstrom": [[6.169, 8.598, 8.864], [5.479, 9.286, 15.301], [9.859, 3.224, 10.01], [6.012, 10.163, 14.05], [9.824, 9.87, 11.447], [3.147, 6.063, 7.105], [2.258, 4.792, 13.623], [7.966, 6.501, 6.362], [5.501, 8.217, 10.304], [5.606, 6.153, 14.086], [0.148, 2.611, 14.8], [3.481, 0.656, 8.525], [8.268, 3.308, 14.841], [1.668, 5.991, 7.795], [6.249, 9.198, 12.741], [1.436, 3.488, 6.496], [2.92, 9.513, 13.614], [3.251, 0.585, 13.414], [7.749, 8.847, 9.055], [7.018, 6.683, 14.698], [5.127, 1.275, 10.53], [2.055, 7.707, 11.652], [9.06, 3.06, 6.842], [9.16, 4.525, 7.486], [2.323, 1.757, 8.712], [10.497, 3.962, 11.303], [9.65, 3.773, 14.12], [1.763, 6.359, 10.83], [2.502, 4.258, 5.483], [5.231, 5.897, 5.705], [8.703, 7.798, 9.836], [9.947, 5.286, 14.596], [0.892, 1.212, 9.234], [1.892, 6.64, 9.275], [6.258, 7.903, 11.712], [1.613, 2.325, 15.549], [6.396, 6.218, 6.849], [1.725, 8.666, 12.907], [6.425, 4.864, 7.786], [9.197, 1.808, 7.875], [8.776, 9.542, 12.577], [5.918, 7.503, 7.704], [6.14, 3.351, 7.209], [2.119, 2.193, 7.16], [5.834, 2.175, 8.279], [3.031, 2.717, 9.815], [3.899, 4.96, 6.132], [7.704, 2.554, 17.319], [10.445, 3.09, 5.901], [4.702, 3.563, 6.46], [1.214, 7.638, 14.093], [2.943, 0.895, 11.858], [0.327, 5.575, 11.122], [1.399, 3.294, 11.758], [5.519, 6.751, 12.54], [3.804, 2.021, 11.087], [4.006, 3.201, 12.175], [9.359, 0.656, 10.507], [7.493, 2.953, 6.326], [9.47, 3.716, 12.52], [7.77, 7.349, 11.176], [9.985, 8.575, 10.424], [2.228, 3.753, 16.024], [9.209, 6.753, 8.693], [0.376, 6.528, 6.874], [5.028, 0.92, 8.943], [7.147, 0.696, 14.611], [9.854, 1.72, 9.357], [5.696, 10.062, 8.443], [9.309, 6.097, 7.244], [1.32, 4.409, 7.856], [2.702, 4.17, 12.236], [7.324, 10.184, 21.7], [3.573, 5.888, 17.728], [2.07, 2.449, 23.465], [5.574, 3.82, 21.99], [9.19, 3.643, 19.951], [8.922, 8.89, 19.914], [3.826, 6.404, 23.093], [2.125, 8.892, 19.858], [2.073, 3.819, 21.992], [7.518, 10.306, 19.377], [9.073, 9.071, 21.992], [9.028, 1.183, 19.161], [5.576, 5.259, 23.516], [1.946, 4.615, 17.979], [0.175, 7.796, 19.269], [7.322, 7.659, 21.508], [0.326, 6.406, 23.093], [0.321, 7.658, 21.508], [9.073, 7.7, 23.466], [5.96, 8.922, 19.701], [2.182, 10.145, 17.988], [5.575, 0.009, 23.515], [5.449, 9.138, 17.245], [3.528, 8.498, 17.702], [9.138, 6.652, 18.699], [1.657, 6.343, 19.326], [2.07, 7.699, 23.468], [2.568, 1.64, 14.413], [2.073, 9.07, 21.994], [7.325, 6.405, 23.092], [3.818, 7.658, 21.509], [9.395, 9.68, 15.519], [0.324, 1.156, 23.09], [0.323, 10.183, 21.702], [5.18, 4.81, 18.185], [5.493, 3.545, 19.854], [2.051, 1.109, 19.367], [4.172, 6.454, 14.861], [0.32, 2.407, 21.506], [7.213, 4.956, 18.713], [0.498, 9.081, 17.834], [2.211, 6.056, 15.086], [7.156, 7.004, 19.383], [9.073, 0.009, 23.516], [3.817, 2.407, 21.506], [7.448, 2.898, 19.296], [0.325, 4.935, 21.703], [2.074, 0.008, 23.516], [3.76, 3.308, 18.066], [5.571, 2.45, 23.461], [5.227, 6.304, 19.674], [3.432, 7.287, 19.33], [2.076, 5.257, 23.517], [3.824, 1.156, 23.091], [9.071, 2.45, 23.462], [3.824, 4.934, 21.702], [5.571, 7.7, 23.464], [9.074, 3.821, 21.99], [1.023, 5.995, 16.714], [7.324, 1.157, 23.089], [3.823, 10.183, 21.702], [1.853, 3.682, 19.858], [6.121, 1.231, 19.506], [5.573, 9.071, 21.991], [4.11, 1.866, 19.359], [7.319, 2.41, 21.505], [0.185, 3.496, 17.8], [0.306, 2.338, 19.428], [9.075, 5.259, 23.516], [6.488, 7.447, 17.577], [7.324, 4.936, 21.7], [1.358, 1.136, 16.661], [5.716, 4.529, 13.804], [8.917, 5.0, 16.912], [7.256, 10.134, 17.443], [4.853, 0.791, 13.69], [2.97, 5.349, 11.179], [9.018, 7.812, 14.099], [6.104, 2.928, 14.995], [5.96, 4.385, 16.412], [4.196, 0.397, 17.916], [0.741, 9.822, 12.308], [8.883, 0.88, 16.225]]}, "structure_after_r2SCAN": {"cell_angstrom": [10.5, 10.5, 29.0], "elements": "Si O O Si Si O O O O Si O O O Si O Si O Si O O O O Si O Si Si Si Si O O Si O O O Si Si Si Si O O O O Si O O O Si O O O O O O O O Si O O O O O O O O O Si O Si O Si O Si O O O Hf O O Hf O Hf Hf Hf O O Hf Hf O Hf O O O Hf O Hf O O O O O Hf Hf O O Hf O Hf O O O O O O Hf Hf O O Hf O O O O O Hf O Hf O O O Hf O Hf O O O Hf Hf O O Hf O O O O O Ac O O O Ac Ce O O O Ce", "tags": "01111010111010101101110001110011001101001000010100111111110111100010000121221121212121122221121111212221221111211112212212112222221221121211212111111111111", "positions_angstrom": [[6.169, 8.598, 8.864], [5.358, 9.298, 15.3], [9.833, 3.23, 9.973], [5.909, 10.144, 14.041], [9.758, 9.868, 11.452], [3.147, 6.063, 7.105], [2.179, 4.74, 13.612], [7.966, 6.501, 6.362], [5.473, 8.225, 10.286], [5.485, 6.155, 14.051], [0.03, 2.556, 14.77], [3.481, 0.656, 8.525], [8.153, 3.285, 14.773], [1.668, 5.991, 7.795], [6.176, 9.167, 12.753], [1.436, 3.488, 6.496], [2.849, 9.473, 13.598], [3.152, 0.544, 13.369], [7.749, 8.847, 9.055], [6.897, 6.662, 14.666], [5.113, 1.269, 10.534], [1.996, 7.679, 11.66], [9.06, 3.06, 6.842], [9.16, 4.525, 7.486], [2.323, 1.757, 8.712], [10.458, 3.942, 11.283], [9.558, 3.726, 14.081], [1.738, 6.333, 10.828], [2.502, 4.258, 5.483], [5.231, 5.897, 5.705], [8.677, 7.782, 9.844], [9.887, 5.232, 14.545], [0.892, 1.212, 9.234], [1.892, 6.64, 9.275], [6.194, 7.89, 11.7], [1.495, 2.262, 15.509], [6.396, 6.218, 6.849], [1.648, 8.614, 12.925], [6.425, 4.864, 7.786], [9.197, 1.808, 7.875], [8.654, 9.579, 12.532], [5.918, 7.503, 7.704], [6.14, 3.351, 7.209], [2.119, 2.193, 7.16], [5.834, 2.175, 8.279], [3.035, 2.721, 9.806], [3.899, 4.96, 6.132], [7.624, 2.523, 17.291], [10.445, 3.09, 5.901], [4.702, 3.563, 6.46], [1.14, 7.581, 14.098], [2.884, 0.847, 11.801], [0.293, 5.554, 11.105], [1.352, 3.255, 11.722], [5.408, 6.753, 12.503], [3.772, 1.991, 11.081], [3.942, 3.147, 12.198], [9.358, 0.655, 10.497], [7.493, 2.953, 6.326], [9.409, 3.664, 12.475], [7.715, 7.326, 11.174], [9.945, 8.556, 10.452], [2.115, 3.684, 15.998], [9.209, 6.753, 8.693], [0.376, 6.528, 6.874], [5.028, 0.92, 8.943], [7.033, 0.692, 14.596], [9.854, 1.72, 9.357], [5.696, 10.062, 8.443], [9.309, 6.097, 7.244], [1.32, 4.409, 7.856], [2.642, 4.128, 12.233], [7.192, 10.146, 21.684], [3.433, 5.841, 17.695], [1.939, 2.41, 23.45], [5.443, 3.782, 21.975], [9.062, 3.611, 19.93], [8.792, 8.854, 19.9], [3.694, 6.365, 23.078], [2.008, 8.851, 19.844], [1.942, 3.78, 21.977], [7.385, 10.281, 19.386], [8.942, 9.032, 21.977], [8.894, 1.145, 19.175], [5.445, 5.22, 23.501], [1.806, 4.552, 17.974], [0.043, 7.75, 19.266], [7.191, 7.62, 21.493], [0.194, 6.367, 23.078], [0.19, 7.619, 21.493], [8.942, 7.661, 23.451], [5.832, 8.893, 19.687], [2.062, 10.096, 17.971], [5.444, -0.03, 23.5], [5.334, 9.118, 17.247], [3.414, 8.456, 17.682], [9.015, 6.598, 18.717], [1.531, 6.299, 19.31], [1.94, 7.66, 23.453], [2.443, 1.598, 14.348], [1.942, 9.031, 21.979], [7.194, 6.366, 23.077], [3.687, 7.619, 21.494], [9.217, 9.612, 15.499], [0.193, 1.117, 23.075], [0.192, 10.144, 21.687], [5.04, 4.765, 18.16], [5.36, 3.51, 19.837], [1.911, 1.066, 19.335], [4.052, 6.418, 14.824], [0.189, 2.368, 21.491], [7.074, 4.912, 18.683], [0.37, 9.046, 17.839], [2.089, 5.979, 15.096], [7.031, 6.966, 19.363], [8.942, -0.03, 23.501], [3.686, 2.368, 21.492], [7.324, 2.868, 19.271], [0.194, 4.896, 21.688], [1.943, -0.031, 23.501], [3.621, 3.265, 18.062], [5.44, 2.412, 23.446], [5.094, 6.264, 19.641], [3.301, 7.242, 19.307], [1.945, 5.218, 23.502], [3.693, 1.118, 23.076], [8.94, 2.412, 23.447], [3.693, 4.895, 21.687], [5.44, 7.661, 23.449], [8.943, 3.782, 21.975], [0.879, 5.916, 16.714], [7.193, 1.118, 23.074], [3.692, 10.144, 21.687], [1.719, 3.637, 19.852], [5.988, 1.204, 19.496], [5.442, 9.032, 21.976], [3.972, 1.832, 19.354], [7.188, 2.371, 21.49], [0.075, 3.398, 17.774], [0.166, 2.289, 19.424], [8.944, 5.22, 23.501], [6.384, 7.438, 17.566], [7.194, 4.897, 21.685], [1.246, 1.053, 16.595], [5.602, 4.534, 13.748], [8.8, 4.97, 16.88], [7.122, 10.147, 17.447], [4.753, 0.764, 13.649], [2.93, 5.31, 11.182], [8.933, 7.735, 13.977], [5.99, 2.914, 14.895], [5.792, 4.297, 16.379], [4.074, 0.361, 17.914], [0.644, 9.771, 12.361], [8.758, 0.819, 16.21]]}, "run_times": ["melt and quench of 2 cells with the learned potential PET-MAD, 64 runs (155 atoms): 1,849 to 4,348 s each on 4 vCPUs (AMD EPYC, Intel Xeon).", "r²SCAN relaxation, 128 runs (155 atoms): 403 to 8,822 s each on 16 vCPUs (AMD EPYC, Intel Xeon).", "HSE06 single point, 4 runs (155 atoms): 722 to 1,228 s each on 16 vCPUs (AMD EPYC, Intel Xeon)."]}